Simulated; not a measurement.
{"formula": "Ni2MnTe6", "space_group": "C2/m", "property": "electric field gradients and quadrupole couplings", "method": {"name": "r²SCAN+rVV10", "program": "our DFT code", "known_error": "In our tests on 74 crystals, none a known magnet or with a U, 83 quadrupole couplings lay typically 10% from the measured ones, but small ones can be far off, and in four salts with nearly degenerate d orbitals Fe's Mössbauer splittings were mostly 1.6 to 3 times too large."}, "notes": ["The gradients are for atoms at rest. Vzz is the tensor's principal value of largest size. A coupling is the size of eQVzz/h, for the isotope's tabulated quadrupole moment Q (Stone, IAEA, INDC(NDS)-0833, 2021). A site's number counts its element's sites in the structure's order.", "Spin–orbit coupling is left out, which can move the gradients at and beside Te. In our tests it moved some heavy elements' by next to nothing, and Bi's in Bi₂Se₃ by over half.", "The gradient at Ni is less sure than the known error says. In our repeats of gradients over 0.3 × 10²¹ V/m² that passed our other checks, our DFT code's and VASP's sizes differed by over a quarter at 17 of 48 sites of Ni and 12 of 44 of Ir, against 4% of all others.", "The gradients are those of the magnetic state, whose order, uneven filling of the orbitals or slight distortion can give a site a gradient or an asymmetry that the structure's symmetry forbids. Where it makes a site's atoms differ, the largest is given. An NQR line leaves out the hyperfine field of that order, which would split it.", "The remaining notes are on the crystal's structure and ground state.", "r²SCAN+rVV10 can give a metal moments that are too large, or that the real one lacks, and can choose the wrong order."], "caution": "Some of these results are doubtful; see the notes after them.", "structure": {"cell": {"a": 12.096, "b": 3.794, "c": 10.676, "beta": 114.11}, "sites": [["Ni", "4i", 0.333, 0, 0.6653], ["Mn", "2a", 0, 0, 0], ["Te", "4i", 0.009, 0, 0.257], ["Te", "4i", 0.3213, 0, 0.4214], ["Te", "4i", 0.3268, 0, 0.9042]], "relaxed_in": "r²SCAN+rVV10", "starting_structure": "a calculated one from the Alexandria database"}, "values": {"sites": {"Ni": {"Vzz_1e21_V_per_m2": 0.87, "asymmetry": 0.33, "isotope": "61Ni", "quadrupole_coupling_size_MHz": 3.4, "highest_NQR_line_MHz": 1.73}, "Mn": {"Vzz_1e21_V_per_m2": -0.87, "asymmetry": 0.26, "Vzz_axis": "at 49° to its shortest bond (to Te)", "isotope": "55Mn", "quadrupole_coupling_size_MHz": 6.93, "highest_NQR_line_MHz": 2.05}, "Te1": {"Vzz_1e21_V_per_m2": -14.2, "asymmetry": 0.49}, "Te2": {"Vzz_1e21_V_per_m2": 2.85, "asymmetry": 0.16}, "Te3": {"Vzz_1e21_V_per_m2": 9.72, "asymmetry": 0.27}}}, "ground_state": {"method": "r²SCAN+rVV10", "program": "our DFT code", "energy_above_hull_meV_per_atom": 37, "magnetic_order": "antiferromagnetic", "kind_of_order_is_decided_in_this_method": false}, "notes_on_the_results": {"notes": ["At Mn, a coarser mesh of k-points changes the gradient by 9%.", "By Löwdin's projections, Mn's d orbitals hold 5.52 electrons, and dxy + dx²−y² − (dxz + dyz)/2 − dz² is −0.01, with z along the axis of Vzz. These counts move charge from anions to cations, so they compare only between sites with like neighbours, and to about 0.03 electron. A positive imbalance makes Vzz more positive, but uneven p orbitals, which aren't counted, often outweigh it.", "At Ni, Te1, Te2 and Te3, a coarser mesh of k-points may change the gradient by up to a quarter, or by 0.04 × 10²¹ V/m² where it is small.", "The remaining notes are on the crystal's structure and ground state.", "Started from a learned potential's guess instead, DFT relaxes the crystal into another form, with space group C2/m and 24.02 Å³ per atom, which is 7 meV per atom lower, and which the energy above the hull doesn't count.", "The magnetic order is undecided, since the lowest states are too close to rank with confidence."]}, "run_times": {"this_property": ["Our DFT code, r²SCAN+rVV10 single point with electric field gradients, 2 runs (18 atoms, spin-polarised): 86 s (192 k-points) and 2.7 min (420 k-points) on 16 vCPUs (AMD EPYC).", "Our DFT code, r²SCAN+rVV10 single point (18 atoms, 320 k-points, spin-polarised): 3.1 min on 16 vCPUs (AMD EPYC).", "Together these used 1.9 vCPU-hours."]}}